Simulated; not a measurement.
{"step": "CHNH2* → CHNH* + H*", "face": "θ-CuAl₂(001)", "about": "Part of a network of reactions for the thermal atomic layer deposition of CuAl2 on itself. The slab was cut from the crystal at rev-vdW-DF2's lattice (a = 6.044, c = 4.870 Å), and is 7.1 Å thick, with its lowest 55% of atoms held and Al outermost. In rev-vdW-DF2 it had the lowest surface energy of 29 endings of 9 low-index faces that aren't polar, each in its smallest cell, at chemical potentials midway between those of the film's equilibria with its two neighbouring solids. In rev-vdW-DF2's tests of this slab with Cl, CO and an adatom, a finer k-mesh than the energies' moved an energy of adsorption by up to 0.07 eV (5.8%), a wider cell (where the site was the same) by 0.02 eV (1.8%), and more held layers by 0.10 eV (8.0%), where the percentages are of those energies' mean size. The film is taken to be this form of the crystal, though it may grow in another, or be amorphous.", "method": "Plane-wave PAW DFT in our DFT code. rev-vdW-DF2 made the structures and vibrations, from starts that learned potentials proposed, and r²SCAN+rVV10, optB88-vdW and RPBE are single points on those structures. optB88-vdW is close kin to rev-vdW-DF2, so their agreement shows little, and RPBE has no dispersion, so it binds large fragments too weakly. A star marks what is adsorbed. Each fragment is alone in its cell on a clean face, where a film that grows is crowded and rough. Energies are electronic, with no zero-point energy unless they say so. The slab is Al64Cu24, with its lowest 48 atoms held, in a cell of 1.46 nm² by 22.5 Å, with a dipole correction. Its k-mesh is 3×3 for structures and 3×3 for energies, which are extrapolated from a Gaussian smearing of 0.2 eV. Each energy had a search for lower electronic states. rev-vdW-DF2's also tested for a magnet, and the other methods have spin only where it found one. Wavenumbers are with the slab held still, so by the reduced mass the stretch of a bond to one of its atoms is too low, by up to about half where that atom is much the lighter. Reactants and products are each at their lowest found, and apart, from runs that aren't among those timed here. Atoms count as bonded within 1.22 times the sum of their covalent radii plus 0.1 Å, and hollows of different stacking aren't told apart.", "search": "The learned potential PET-MAD began 18 scans and 40 guesses with the bonds half made, and refined the lowest, which it also tried at 24 other places. Another learned potential climbed from 32 copies of the lowest tops. DFT tried 4 of the lowest paths, and a lower one may exist. Moves between sites and conformers are taken to be faster than the step. One calculator jumped between all these structures, which is the likely cause of any warning on its trajectory's energy.", "known_errors": ["Against 15 barriers of small molecules on Ru, Rh, Ir and NiAl, derived from measurements (three are those of functionals that match molecular beams, one of them RPBE), the mean absolute error was 0.41 eV (46% of the mean size) in rev-vdW-DF2, 0.50 (55%) in r²SCAN+rVV10, 0.35 (39%) in optB88-vdW and 0.16 (18%) in RPBE. On average rev-vdW-DF2 put the 7 from the gas 0.56 eV (77%) too low, the 5 splittings on the surface 0.29 eV (31%) too low and the 3 recombinations 0.28 eV (22%) too high. In rev-vdW-DF2, 29 differences between them of over 0.2 eV (0.87 on average) were 58% off, and 86% had the right sign. So rev-vdW-DF2 missed our pass mark (0.2 eV and 25%, with differences under 50% off and 85% right in sign). RPBE met it. Trends between faces are barely tested. No measured case had a halogen, a precursor or a large ligand, or was on Mo or a silicide.", "A random 162 steps were searched again on PET-MAD alone, about three times as hard and from another seed. In rev-vdW-DF2 its top was over 0.1 eV lower (about 14% of a typical barrier) in 24, and that much higher in 11. Only 10 of the lower ones were converged saddles that lead to the products, and those were at most 0.5 eV lower.", "As a test of the program alone, VASP made r²SCAN+rVV10 single points on the same structures for 1099 steps of smaller fragments without spin. Its barriers differed from our DFT code's by a mean 0.004 eV (0.6% of their mean size), and by at most 0.03."], "outcome": "The top is a saddle that was converged on DFT's forces, with a negative curvature along its mode. DFT relaxations from its two sides gave the structures before and after it. Those could stop at 0.05 eV/Å, so either may be a shelf and no true minimum.", "top_above_the_reactants_eV": {"rev-vdW-DF2": 1.35, "r²SCAN+rVV10": 1.46, "optB88-vdW": 1.38, "RPBE": 1.46, "range": "0.11 eV, 8% of their mean size (0.11 eV without RPBE)"}, "reaction_energy_eV": {"rev-vdW-DF2": 0.43, "r²SCAN+rVV10": 0.65, "optB88-vdW": 0.32, "RPBE": 0.42, "range": "0.33 eV, 73% of their mean size (0.33 eV without RPBE)", "signs": "agree"}, "rates": {"about": "By transition-state theory, at kT/h over the highest in free energy of the top and the two sides, with no tunnelling, diffusion or count of equivalent paths. Where two fragments meet, a constant is per site, and is to be multiplied by both coverages. The adsorbate's atoms vibrate harmonically on a rigid slab, with imaginary modes and those under 50 cm⁻¹ raised to that, which understates the entropy of what is loosely bound.", "°C": [200, 300, 400], "forward": {"rev-vdW-DF2_zero_point_change_to_the_top_eV": -0.24, "rev-vdW-DF2_prefactor_over_the_top_at_300_°C_per_s": "9.4e+12", "log10_rate_constant_per_s": {"rev-vdW-DF2": [1.0, 3.2, 4.7], "r²SCAN+rVV10": [-0.2, 2.2, 3.9], "optB88-vdW": [0.7, 2.9, 4.5], "RPBE": [-0.1, 2.2, 3.9], "range": [1.2, 1.0, 0.8], "range_without_RPBE": [1.2, 1.0, 0.8]}}, "backward": {"rev-vdW-DF2_zero_point_change_to_the_top_eV": -0.02, "rev-vdW-DF2_prefactor_over_the_top_at_300_°C_per_s": "2.6e+12", "log10_rate_constant_per_s": {"rev-vdW-DF2": [2.8, 4.5, 5.7], "r²SCAN+rVV10": [4.0, 5.5, 6.5], "optB88-vdW": [1.4, 3.3, 4.6], "RPBE": [1.7, 3.5, 4.9], "range": [2.6, 2.2, 1.9], "range_without_RPBE": [2.6, 2.2, 1.9]}}}, "in_rev-vdW-DF2": {"apart": {"CHNH2*": "C to 2 Al; N to 1 Al", "CHNH*": "C to 2 Al; N to 1 Al", "H*": "H to 1 Al"}, "along_the_path": {"before": {"eV_against_the_top_on_the_structures_mesh": -1.36, "parting_N3–H4_Å": 1.03, "bonded": "C to 2 Al; N to 1 Al"}, "top": {"eV_against_the_top_on_the_structures_mesh": 0.0, "parting_N3–H4_Å": 1.54, "bonded": "C to 2 Al; N to 1 Al; H to 1 Al and 1 Cu"}, "after": {"eV_against_the_top_on_the_structures_mesh": -0.5, "parting_N3–H4_Å": 2.74, "bonded": "C to 2 Al; N to 1 Al; H to 1 Al and 1 Cu"}}, "at_the_top": {"bonds_to_the_slab_Å": {"C1–Al(s)": [2.03, 2.04], "N3–Al(s)": [1.9], "H4–Cu(s)": [1.76], "H4–Al(s)": [1.99]}, "own_bonds_Å": {"C1–H2": 1.1, "C1–N3": 1.45, "N3–H5": 1.02}, "bader_charge_e": "not given, as its basins were doubtful", "work_function_eV": {"clean": 4.06, "with_it": 3.83}, "d_band_centre_of_the_bonded_atoms_when_clean_eV": -3.8, "largest_move_of_a_slab_atom_Å": 0.34, "wavenumbers_cm-1": "1040i 265 311 413 429 513 525 699 846 975 1020 1084 1265 2971 3391", "structure_Å": "C1 0.00 0.00 1.38; H2 0.35 0.50 2.30; N3 -1.17 -0.83 1.59; H4 -2.26 -0.16 0.73; H5 -1.49 -0.90 2.56; Al(s) 1.39 -0.86 0.18; Al(s) -0.58 1.34 -0.05; Al(s) -1.70 -1.99 0.18; Cu(s) -2.73 0.27 -0.92"}}, "run_times": ["a search for a fragment's poses with the learned potential PET-MAD (93 atoms): 190 s on 16 vCPUs (AMD EPYC).", "a search for a step's saddles with the learned potential PET-MAD (93 atoms): 420 s on 16 vCPUs (AMD EPYC).", "rev-vdW-DF2 search for a saddle and its ends in our DFT code, with the learned potential PET-MAD choosing the steps, 2 runs (93 atoms): 813 to 1,427 s each on 16 vCPUs (AMD EPYC).", "rev-vdW-DF2 relaxation of a slab in our DFT code (88 atoms): 45 s on 16 vCPUs (AMD EPYC).", "rev-vdW-DF2 single point on a slab in our DFT code, with a search for lower electronic states, 3 runs (88 to 93 atoms): 23 to 314 s each on 16 vCPUs (AMD EPYC).", "r²SCAN+rVV10 single point on a slab in our DFT code, with a search for lower electronic states, 2 runs (88 to 93 atoms): 96 to 201 s each on 16 vCPUs (AMD EPYC).", "optB88-vdW single point on a slab in our DFT code, with a search for lower electronic states, 2 runs (88 to 93 atoms): 29 to 60 s each on 16 vCPUs (AMD EPYC).", "RPBE single point on a slab in our DFT code, with a search for lower electronic states, 2 runs (88 to 93 atoms): 28 to 46 s each on 16 vCPUs (AMD EPYC).", "searches for saddles and their ends with a learned potential, and not DFT (93 atoms): 9 s on one shared H100.", "rev-vdW-DF2 force constants of an adsorbate by finite differences in our DFT code (93 atoms): 891 s on 16 vCPUs (AMD EPYC)."]}